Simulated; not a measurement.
{"formula": "YZrAu6", "space_group": "Pmm2", "property": "orbital make-up of the electronic states", "method": {"name": "r²SCAN, with Löwdin's projections of the states", "program": "our DFT code", "known_error": "In our tests on 61 crystals, our DFT code and VASP agreed within 0.05 eV on a centre and 1 point on a share nine times in ten, but another choice of orbitals often changes a share by 10 to 60% of itself, and typically moves a centre by 0.1 eV, or by 0.3 for an early metal's d and 0.7 for a metal's p."}, "notes": ["Our DFT code projects the states on free atoms' orbitals, made orthogonal by Löwdin's method, and our own script averages over energy, so counts and shares are approximate.", "A shell's centre is the mean energy of the middle 80% of its filled states, over all its element's atoms, and its marks are the means around their 10% and 90% points. Its count includes its share of the bonds, so a formally empty shell has one too.", "Energies are from the Fermi level, and states are counted down to −12 eV, or −17 for Y 4d and Zr 4d. A shell may have gaps between its marks, so its centre is a mean and needn't be a level. Weight in a distant band can pull a mark far out, and the centre too.", "Densities of states are of both spins, and are converged to about 5%, except beside narrow peaks and in dips. Those at the Fermi level are averaged over about 0.1 eV, so beside a steep edge they take in its tail.", "The rest of the states lies in shells that aren't named, such as most elements' outer s, or in no orbital, as between the atoms. Most metals' empty p shells aren't projected on, so their neighbours' counts and shares take in part of that weight.", "The d shell of Y is wide enough to take in part of the neighbours' states, so its weight in the filled states and at the Fermi level can be too high.", "These states are calculated without spin–orbit coupling, which would split Au 5d."], "structure": {"cell": {"a": 4.911, "b": 6.189, "c": 5.004}, "sites": [["Y", "1a", 0, 0, 0], ["Zr", "1d", 0.5, 0.5, 0.3154], ["Au", "1b", 0, 0.5, 0.003], ["Au", "1c", 0.5, 0, 0.3339], ["Au", "2g", 0, 0.2656, 0.4969], ["Au", "2h", 0.5, 0.2556, 0.8221]], "relaxed_in": "r²SCAN", "starting_structure": "a calculated one from the Open Quantum Materials Database"}, "values": {"filled_shells": {"Y 4d": {"electrons_per_atom": 2.3, "centre_eV": -3.28, "lower_mark_eV": -6.6, "upper_mark_eV": -0.5}, "Zr 4d": {"electrons_per_atom": 3.1, "centre_eV": -2.87, "lower_mark_eV": -6.5, "upper_mark_eV": -0.3}, "Au 5d": {"electrons_per_atom": 9.6, "centre_eV": -4.82, "lower_mark_eV": -6.4, "upper_mark_eV": -3.2}}, "states_at_the_fermi_level_per_eV_per_atom": 0.39, "mean_states_per_eV_per_atom_in_ranges_from_the_fermi_level": {"−1.5 to 0 eV": 0.38, "−0.3 to 0 eV": 0.36, "0 to 0.3 eV": 0.43, "0 to 1.5 eV": 0.39}, "shares_at_the_fermi_level_percent": {"Zr 4d": 37, "Y 4d": 15, "Au 5d": 12, "the rest": 36}, "states_at_the_fermi_level_per_eV_per_atom_of_its_element": {"Y 4d": 0.46, "Zr 4d": 1.14, "Au 5d": 0.062}}, "ground_state": {"method": "r²SCAN", "program": "our DFT code", "energy_above_hull_meV_per_atom": 0, "magnetic_order": "none"}, "notes_on_the_results": {"notes": ["Within 1.5 eV of the Fermi level the density of states, per eV and atom and averaged over about 0.1 eV, is highest (0.59) at the upper end of that range. Within 1.5 eV of the Fermi level it is lowest (0.29) at +0.50 eV."]}, "run_times": {"this_property": ["Our DFT code, r²SCAN single point with density of states (8 atoms, 294 k-points, 2,002-point k-mesh for the density of states): 45 s on 16 vCPUs (AMD EPYC)."]}}